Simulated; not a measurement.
{"formula": "Na3B3O4(OH)4", "space_group": "Cc", "property": "a calculation that gave no result", "of": {"calculation": "a switching path"}, "method": {"name": "a switching path, for the crystal as relaxed in r²SCAN", "program": "The DFT code for the ground state"}, "notes": ["The remaining notes are on the crystal's structure and ground state.", "The gap in r²SCAN is typically 20 to 30% too narrow, by our tests."], "structure": {"cell": {"a": 12.804, "b": 7.696, "c": 6.932, "beta": 98.44}, "sites": [["Na", "4a", 0, 0.0122, 0], ["Na", "4a", 0.09, 0.4079, 0.4232], ["Na", "4a", 0.3447, 0.0905, 0.5342], ["H", "4a", 0.0459, 0.2728, 0.8571], ["H", "4a", 0.1473, 0.0405, 0.3159], ["H", "4a", 0.206, 0.2256, 0.8372], ["H", "4a", 0.3812, 0.2492, 0.8915], ["B", "4a", 0.1977, 0.2181, 0.1355], ["B", "4a", 0.2868, 0.4874, 0.6909], ["B", "4a", 0.3973, 0.2387, 0.1906], ["O", "4a", 0.1187, 0.1465, 0.2502], ["O", "4a", 0.1616, 0.1682, 0.9273], ["O", "4a", 0.1956, 0.4109, 0.1528], ["O", "4a", 0.2811, 0.3139, 0.7], ["O", "4a", 0.3003, 0.1469, 0.2062], ["O", "4a", 0.3846, 0.4294, 0.2186], ["O", "4a", 0.4352, 0.2119, 1.0004], ["O", "4a", 0.4769, 0.1684, 0.3455]], "relaxed_in": "r²SCAN", "starting_structure": "a measured one from the Crystallography Open Database"}, "ground_state": {"method": "r²SCAN", "program": "dft", "energy_above_hull_meV_per_atom": 1, "magnetic_order": "none"}, "notes_on_the_results": {"notes": ["The polarisation would be the change from a reference, a non-polar structure halfway to the reversed crystal, and each one that DFT was given couldn't be relaxed, or changed too far as it relaxed. The search found only far references, which take a large shear, or a shift of over 1.2 Å for some atom or 0.56 Å as a root mean square. A real crystal may well not switch by so long a route. Of two far references that were found, DFT was given only the one that a learned potential, PET-OMat, chose after relaxing each itself. No value here is the potential's."]}, "run_times": {"this_calculation": ["The learned potential PET-OMat, screening of polarisation-switching paths (36 atoms, 2 paths): 20 s on 4 vCPUs (Intel Xeon).", "r²SCAN relaxation, 2 runs (36 atoms, 30 k-points): 7 s (2 steps) and 26 s (21 steps) on 16 vCPUs (AMD EPYC).", "r²SCAN single point (36 atoms, 120 k-points): 19 s on 16 vCPUs (AMD EPYC).", "Together these used 15 vCPU-minutes."]}}